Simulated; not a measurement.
{"formula": "CrN2", "space_group": "P-6m2", "property": "effective masses", "method": {"name": "r²SCAN without spin–orbit coupling or phonons, as the bare bands' conductivity masses, averaged over each edge's carriers at 300 K", "program": "The DFT code and BoltzTraP2 26.3.1", "known_error": "We have no test on the edges of a gap that may lie between d levels, whose masses depend strongly on the functional."}, "notes": ["A carrier's mass is the harmonic mean over directions.", "The distance to the next band is the least at one k-point, among the states within 0.1 eV of the edge."], "caution": "The crystal's structure or ground state is in some doubt; see the notes after the results.", "values": {"electron_mass_mₑ": 1.2, "electron_masses_by_direction_mₑ": {"in the ab plane": 1.0, "along c": 1.8}, "electron_density_of_states_mass_mₑ": 1.8, "effective_density_of_conduction_states_at_300_K_per_cm3": 6.3e+19, "conduction_bottom_at": "K", "distance_to_the_next_conduction_band_eV": 1.46, "hole_mass_mₑ": 0.65, "hole_masses_by_direction_mₑ": {"in the ab plane": 0.78, "along c": 0.49}, "hole_density_of_states_mass_mₑ": 1.0, "effective_density_of_valence_states_at_300_K_per_cm3": 2.6e+19, "valence_top_at": "H", "distance_to_the_next_valence_band_eV": 2.45}, "structure": {"cell": {"a": 2.707, "c": 3.678}, "sites": [["Cr", "1a", 0, 0, 0], ["N", "2h", "1/3", "2/3", 0.3169]], "relaxed_in": "r²SCAN", "starting_structure": "a calculated one from the Alexandria database"}, "ground_state": {"method": "r²SCAN", "program": "dft", "energy_above_hull_meV_per_atom": 254, "magnetic_order": "none"}, "notes_on_the_results": {"notes": ["The remaining notes are on the crystal's structure and ground state.", "Another structure of this formula, one built by analogy in space group P6_3/mmc, lies 18 meV per atom below the crystal.", "At its size, the gap in r²SCAN is typically 20 to 40% too narrow, by our tests, and can be under half the real one."]}, "run_times": {"this_property": ["r²SCAN single point with band energies, 5 runs (3 atoms, 1,296 k-points): from 5 s (bands at 162 k-points) to 7 s (bands at 320 k-points) on 4 vCPUs (AMD EPYC), summing to 32 s.", "BoltzTraP2, band interpolation and Boltzmann transport (3 atoms, 3 bands, 423 irreducible k-points): 30 s on 4 vCPUs (Intel Xeon).", "Together these used 4.1 vCPU-minutes."]}}